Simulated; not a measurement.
{"formula": "TbSnGe", "space_group": "Cmcm", "property": "pair of antisites", "of": {"defect": "Ge and Sn on each other's sites", "charge": 0}, "method": {"name": "r²SCAN supercell, relaxed in a fixed cell", "program": "our DFT code", "known_error": "It wasn't checked against measurement; in our tests larger cells changed it by up to 0.52 eV, and may change it by more where the two atoms aren't neighbours or leave their sites."}, "notes": ["Two nearby atoms of unlike elements, from among Ge, Sn and Tb, were exchanged in a supercell of 54 atoms that repeats every 10.5 Å, and all atoms were relaxed in the fixed cell.", "The values leave out spin–orbit coupling.", "The remaining notes are on the crystal's structure and ground state.", "Tb is calculated as trivalent, with its 4f electrons held in the core, so their moment and levels are left out. Its PAW file is pslibrary's, regenerated with an added f projector that was set by agreement with VASP.", "The ground state's values with spin–orbit coupling are our DFT code's without it, plus the changes that VASP finds in r²SCAN, since our DFT code can't add it with our PAW files that hold 4f electrons in the core."], "values": {"energy_to_exchange_two_nearby_atoms_eV": 0.34}, "structure": {"cell": {"a": 4.249, "b": 16.724, "c": 4.033}, "sites": [["Tb", "4c", 0, 0.0959, 0.25], ["Sn", "4c", 0, 0.7441, 0.25], ["Ge", "4c", 0, 0.4503, 0.25]], "relaxed_in": "r²SCAN", "starting_structure": "a calculated one from the Materials Project"}, "ground_state": {"method": "r²SCAN", "program": "our DFT code", "energy_above_hull_meV_per_atom": 0, "magnetic_order_without_4f_moments": "none"}, "notes_on_the_results": {"notes": ["The cheapest pair is Ge–Sn (4.05 Å), whose exchange takes 0.34 eV.", "The mean distance to the atoms that were nearest to each site goes from 2.61 to 2.77 Å with Sn on Ge's site (2 Ge) and from 3.05 to 2.96 Å with Ge on Sn's site (2 Tb and 4 Sn, which end at 2.85 to 3.18 Å).", "A learned potential (PET-OMat) gave DFT its first guesses, and found no other low minimum by pushing the atoms around this pair, leaving aside any in which it goes back. Also relaxed: Ge–Sn (3.83 Å), at the same energy. Further pairs were relaxed only with that potential, which puts Sn–Tb (3.27 Å), Sn–Tb (3.35 Å), Ge–Tb (3.03 Å) and Ge–Tb (3.23 Å) higher, though it can misrank them."]}, "run_times": {"this_property": ["The learned potential PET-OMat, relaxations of a supercell with an antisite pair (54 atoms, 6 defect positions): 47 s on 16 vCPUs (AMD EPYC).", "Our DFT code, r²SCAN relaxation in a fixed cell, 3 runs (54 atoms, 16 k-points, 4 steps): 42 to 58 s each on 16 vCPUs (AMD EPYC), summing to 2.6 min.", "Our DFT code, r²SCAN single point, 2 runs (6 atoms): 9 s (144 k-points) and 24 s (1,152 k-points) on 4 vCPUs (AMD EPYC).", "Our DFT code, r²SCAN single point, 2 runs (54 atoms, 128 k-points): 3.0 to 3.2 min each on 16 vCPUs (AMD EPYC).", "Together these used 2.6 vCPU-hours.", "Its runs, timed or not, include those on the perfect crystal."]}}